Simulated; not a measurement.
{"material": "amorphous SiO₂/largely crystalline HfO₂ with an oxide layer of 75% Y and 25% Lu", "family": "dipole layers between amorphous silica and largely crystalline hafnia", "design": {"dopant": "Y", "codopant": "Lu", "share": 25}, "added_cations_1e14_per_cm2": {"Lu": 1.81, "Y": 5.44}, "method": "Learned potentials made this structure. NEP89 quenched the two films, and PET-MAD relaxed them, and then, with every mass set to 25 u, melted the middle of the stack at 5000 K, held it at 3200 K for 4.5 ps, cooled it to 1400 K in 9 ps and then to 100 K, and relaxed it. r²SCAN at 500 eV (PAW, Γ point, dipole correction) then relaxed it for up to 12 steps, towards 0.12 eV/Å. Atoms tagged 0 stayed where the potentials put them, and those tagged 2 moved as one body. The undoped stacks' and crystalline oxides' values were calculated beforehand in the DFT code, with the same PAW files. A threshold shift is the vacuum step of a blank, which is the same stack with a layer of HfO₂, less this stack's.", "check_against_measurements": "This method missed its check: for six elements, differences between mean shifts were 0.32 V off, where 0.25 was allowed and predicting no change gives 0.44. That supports a large change's direction, and not its size. The other quantities are unchecked. No measured shift was compared for Lu. Measured with Y alone, in other stacks: −0.14 V for 0.1 nm of its oxide, and −0.22 V for 0.7 nm (Zheng et al., IEEE Transactions on Electron Devices, 2022).", "limits": "There is no silicon channel, gate metal or fixed charge, and the layer was put at the interface by hand. The potentials have no explicit long-range electrostatics. PET-MAD's energies favour large dipoles more than r²SCAN's do, so it probably exaggerates differences between layers. The slab's free faces can set its gap. The melt's height is fixed by an assumed volume for each oxide, which the added thickness mostly repeats.", "note": "This is one small glass. Its step scatters from glass to glass by 0.6 to 1.2 V, depending on the layer, so only the mean of many is a prediction. A state's shares are as the DFT code divides it among the atoms, and another division would give other shares.", "zero_of_the_shifts": "The blank only adds HfO₂ to HfO₂, which should shift nothing, yet its vacuum step lies 0.26 ± 0.05 V from that of the stack with no layer, for an unknown cause. So the zero of these shifts is unsure by about that much, and those from the blank were mostly more negative than the measured ones.", "threshold_shift_of_all_cells_V": {"mean": -0.288, "standard_error": 0.077, "cells": 128, "mean_from_the_stack_with_no_layer": -0.024}, "r2SCAN": {"vacuum_step_hafnia_less_silica_eV": -1.718, "slab_gap_eV": 3.488, "highest_filled_state_shares": {"Si": 0.0, "O": 0.94, "Hf": 0.05, "Y": 0.0, "Lu": 0.0}, "lowest_empty_state_shares": {"Si": 0.0, "O": 0.43, "Hf": 0.57, "Y": 0.0, "Lu": 0.0}, "threshold_shift_V": 0.557, "largest_force_left_eV_per_angstrom": 0.075, "dopants": {"Lu": {"effective_coordination_number": 6.42, "oxygen_bond_angstrom": 2.259, "share_of_its_oxygens_on_Si": 0.33, "share_of_its_oxygens_on_Hf": 0.83}, "Y": {"effective_coordination_number": 5.54, "oxygen_bond_angstrom": 2.277, "share_of_its_oxygens_on_Si": 0.48, "share_of_its_oxygens_on_Hf": 0.71}}, "Si_O_Si_bridges": 39, "oxygens_on_one_Si": 18, "O_O_bonds": 0}, "structure_from_the_learned_potentials": {"cell_angstrom": [10.5, 10.5, 30.0], "elements": "Si Si O O Si O Si O Si Si O O O O O O Si O O Si O O Si O O O O O Si O O O O Si O O Si Si O O Si O Si Si O O Si Si O O O O O O Si O O O O O O O Si O O Si O Si Si O O Si O O O O O O Hf O Hf O O O Hf O O O O O O O Hf O O Hf O O O Hf O Hf Hf Hf Hf O Hf O Hf Hf O Hf O O O O O Hf O O Hf Hf O O Hf Hf O O O O O O O O O Hf Hf O O O Hf O Hf Hf Y O O O O Y O Lu Y O O O Lu O O Y Y Y O O", "tags": "01010000111000011101111001001111111001100001110001010110001110011110111022211112211121111122122211112122122121122121211221212111121112221121111211111111111111111111", "positions_angstrom": [[4.026, 0.804, 6.371], [6.556, 2.01, 12.704], [7.85, 9.579, 5.525], [7.305, 7.529, 9.864], [6.425, 9.243, 6.282], [7.815, 1.216, 8.739], [9.622, 6.257, 6.2], [5.628, 2.714, 9.018], [10.167, 0.086, 14.957], [2.43, 6.085, 14.992], [1.781, 3.016, 12.223], [0.784, 2.546, 5.68], [5.471, 4.987, 5.731], [0.204, 5.222, 5.5], [9.85, 6.064, 7.819], [8.755, 8.001, 12.168], [7.052, 2.276, 9.597], [2.053, 1.735, 9.794], [6.724, 6.075, 7.792], [6.988, 6.009, 9.446], [8.098, 3.477, 9.307], [10.069, 9.086, 14.27], [9.019, 4.084, 10.478], [9.876, 7.841, 5.853], [8.093, 5.905, 5.69], [3.597, 9.737, 13.448], [2.8, 4.302, 5.619], [1.184, 4.244, 7.693], [8.61, 8.224, 10.596], [6.804, 1.839, 11.118], [1.465, 6.576, 9.12], [3.616, 3.706, 10.432], [7.966, 1.829, 13.464], [4.722, 4.04, 9.31], [5.62, 5.259, 9.953], [3.598, 0.368, 7.904], [8.024, 10.09, 8.648], [1.171, 8.057, 9.86], [10.032, 7.998, 9.874], [4.524, 2.376, 6.215], [1.084, 0.961, 5.983], [5.212, 10.276, 5.898], [9.383, 9.387, 6.095], [9.421, 2.364, 13.082], [9.304, 2.907, 11.554], [6.261, 7.588, 13.363], [1.238, 4.073, 6.081], [2.177, 0.593, 8.693], [4.113, 4.438, 7.872], [2.925, 7.473, 14.351], [6.049, 7.687, 5.884], [1.798, 9.512, 9.312], [2.629, 0.649, 5.502], [8.236, 9.758, 10.206], [4.078, 0.741, 13.163], [6.734, 9.429, 7.885], [9.28, 9.691, 7.7], [1.032, 0.646, 7.571], [8.111, 5.433, 10.625], [10.494, 4.511, 10.018], [5.479, 6.264, 15.72], [10.432, 10.447, 5.402], [4.257, 4.004, 6.314], [3.473, 1.61, 14.412], [9.306, 6.919, 15.959], [9.736, 7.651, 17.344], [10.456, 1.175, 13.654], [0.467, 5.274, 8.713], [2.737, 2.496, 11.077], [8.024, 5.703, 14.158], [8.872, 8.999, 17.614], [6.55, 6.152, 6.198], [5.408, 9.936, 23.787], [7.873, 8.517, 22.444], [2.858, 10.06, 23.9], [3.153, 8.464, 18.397], [9.893, 3.653, 13.891], [0.019, 1.452, 21.757], [1.42, 3.339, 17.859], [10.381, 10.088, 23.943], [9.709, 1.513, 23.59], [3.848, 6.52, 19.899], [0.062, 8.494, 21.888], [5.698, 0.735, 13.269], [9.476, 4.851, 23.457], [3.07, 4.644, 18.436], [6.364, 8.159, 18.515], [8.327, 6.575, 20.845], [2.668, 6.194, 16.59], [0.123, 4.715, 21.744], [2.969, 6.717, 23.828], [7.897, 4.665, 22.273], [3.848, 1.192, 20.153], [0.473, 3.176, 23.736], [8.342, 6.543, 23.918], [6.629, 10.121, 22.217], [0.953, 6.664, 20.257], [7.154, 8.469, 15.66], [5.335, 5.057, 21.764], [8.211, 7.696, 14.034], [5.437, 1.461, 21.981], [4.756, 8.355, 19.619], [4.112, 8.4, 23.338], [1.802, 3.172, 22.211], [7.016, 3.237, 18.209], [2.625, 8.426, 21.924], [1.514, 10.123, 22.293], [3.372, 1.032, 18.129], [4.164, 1.213, 23.591], [9.305, 1.279, 19.761], [5.422, 2.768, 19.491], [9.534, 8.192, 23.495], [0.282, 6.603, 23.799], [7.899, 10.489, 20.547], [2.703, 4.965, 21.983], [7.831, 1.305, 18.15], [5.69, 1.904, 24.598], [4.39, 4.486, 20.0], [8.708, 0.417, 15.587], [8.56, 3.123, 24.299], [6.838, 6.492, 22.4], [9.636, 5.274, 19.97], [7.948, 1.033, 22.869], [10.229, 10.065, 19.516], [4.232, 5.1, 23.492], [7.43, 10.181, 16.827], [8.632, 3.489, 19.583], [0.291, 3.471, 16.245], [2.903, 3.059, 20.365], [3.389, 3.177, 23.661], [5.164, 10.191, 20.302], [2.277, 10.374, 20.286], [9.017, 6.71, 18.484], [5.461, 6.929, 23.774], [2.642, 1.308, 22.069], [1.596, 6.627, 22.229], [9.518, 4.848, 15.459], [3.452, 4.883, 14.48], [5.921, 4.456, 24.278], [5.468, 8.124, 21.639], [4.22, 1.483, 16.364], [5.618, 2.818, 16.648], [2.174, 6.606, 18.607], [6.75, 2.97, 23.359], [5.0, 8.485, 14.843], [0.925, 5.612, 14.662], [5.883, 3.406, 13.057], [2.853, 3.046, 16.4], [0.516, 4.996, 18.471], [8.774, 8.574, 20.065], [5.837, 5.056, 18.386], [7.02, 6.551, 17.21], [1.719, 3.21, 14.363], [0.497, 1.85, 18.73], [3.689, 1.319, 11.715], [0.769, 7.923, 17.635], [4.32, 4.692, 16.665], [8.028, 4.482, 16.829], [5.432, 10.36, 16.226], [1.486, 10.11, 18.215], [1.608, 8.775, 13.247], [5.82, 5.43, 13.633], [1.665, 7.976, 11.394], [0.934, 0.157, 15.95]]}, "structure_after_r2SCAN": {"cell_angstrom": [10.5, 10.5, 30.0], "elements": "Si Si O O Si O Si O Si Si O O O O O O Si O O Si O O Si O O O O O Si O O O O Si O O Si Si O O Si O Si Si O O Si Si O O O O O O Si O O O O O O O Si O O Si O Si Si O O Si O O O O O O Hf O Hf O O O Hf O O O O O O O Hf O O Hf O O O Hf O Hf Hf Hf Hf O Hf O Hf Hf O Hf O O O O O Hf O O Hf Hf O O Hf Hf O O O O O O O O O Hf Hf O O O Hf O Hf Hf Y O O O O Y O Lu Y O O O Lu O O Y Y Y O O", "tags": "01010000111000011101111001001111111001100001110001010110001110011110111022211112211121111122122211112122122121122121211221212111121112221121111211111111111111111111", "positions_angstrom": [[4.026, 0.804, 6.371], [6.536, 2.195, 12.7], [7.85, 9.579, 5.525], [7.282, 7.549, 9.882], [6.425, 9.243, 6.282], [7.815, 1.216, 8.739], [9.622, 6.257, 6.2], [5.628, 2.714, 9.018], [10.137, 0.294, 14.982], [2.369, 6.306, 14.992], [1.744, 3.122, 12.193], [0.784, 2.546, 5.68], [5.471, 4.987, 5.731], [0.204, 5.222, 5.5], [9.85, 6.064, 7.819], [8.746, 8.039, 12.177], [7.058, 2.29, 9.591], [2.036, 1.746, 9.788], [6.724, 6.075, 7.792], [6.983, 6.031, 9.436], [8.106, 3.486, 9.283], [10.019, 9.318, 14.249], [9.02, 4.107, 10.448], [9.876, 7.841, 5.853], [8.093, 5.905, 5.69], [3.554, 9.933, 13.482], [2.8, 4.302, 5.619], [1.184, 4.244, 7.693], [8.603, 8.234, 10.597], [6.813, 1.914, 11.135], [1.46, 6.576, 9.139], [3.582, 3.76, 10.39], [7.924, 2.026, 13.509], [4.731, 4.05, 9.304], [5.635, 5.258, 9.948], [3.598, 0.368, 7.904], [8.024, 10.09, 8.648], [1.168, 8.059, 9.872], [10.027, 7.986, 9.891], [4.524, 2.376, 6.215], [1.084, 0.961, 5.983], [5.212, 10.276, 5.898], [9.383, 9.387, 6.095], [9.381, 2.548, 13.116], [9.29, 2.971, 11.562], [6.212, 7.784, 13.382], [1.238, 4.073, 6.081], [2.177, 0.593, 8.693], [4.113, 4.438, 7.872], [2.844, 7.708, 14.374], [6.049, 7.687, 5.884], [1.791, 9.518, 9.32], [2.629, 0.649, 5.502], [8.249, 9.77, 10.208], [4.039, 0.935, 13.188], [6.734, 9.429, 7.885], [9.28, 9.691, 7.7], [1.032, 0.646, 7.571], [8.138, 5.466, 10.581], [10.507, 4.496, 10.008], [5.418, 6.503, 15.739], [10.432, 10.447, 5.402], [4.257, 4.004, 6.314], [3.422, 1.829, 14.411], [9.277, 7.141, 15.964], [9.683, 7.89, 17.346], [10.438, 1.403, 13.716], [0.467, 5.274, 8.713], [2.689, 2.574, 11.045], [7.941, 5.905, 14.211], [8.812, 9.238, 17.595], [6.55, 6.152, 6.198], [5.328, 10.204, 23.801], [7.793, 8.785, 22.458], [2.778, 10.328, 23.914], [3.104, 8.716, 18.398], [9.82, 3.886, 13.867], [-0.073, 1.721, 21.768], [1.337, 3.576, 17.832], [10.301, 10.355, 23.957], [9.629, 1.781, 23.604], [3.786, 6.772, 19.903], [-0.004, 8.736, 21.912], [5.656, 0.955, 13.315], [9.396, 5.118, 23.471], [2.993, 4.878, 18.457], [6.34, 8.396, 18.583], [8.267, 6.831, 20.858], [2.587, 6.406, 16.593], [0.041, 4.982, 21.757], [2.889, 6.985, 23.842], [7.817, 4.933, 22.287], [3.77, 1.454, 20.162], [0.393, 3.444, 23.75], [8.262, 6.81, 23.932], [6.549, 10.389, 22.231], [0.892, 6.895, 20.255], [7.103, 8.707, 15.664], [5.26, 5.311, 21.778], [8.154, 7.888, 14.041], [5.357, 1.729, 21.995], [4.693, 8.606, 19.634], [4.032, 8.667, 23.352], [1.722, 3.44, 22.225], [6.965, 3.474, 18.219], [2.545, 8.694, 21.938], [1.434, 10.391, 22.308], [3.306, 1.296, 18.143], [4.084, 1.481, 23.605], [9.234, 1.536, 19.776], [5.367, 3.018, 19.501], [9.454, 8.46, 23.509], [0.202, 6.87, 23.813], [7.804, 10.76, 20.56], [2.623, 5.232, 21.997], [7.771, 1.553, 18.146], [5.61, 2.171, 24.612], [4.34, 4.742, 20.0], [8.68, 0.653, 15.602], [8.48, 3.39, 24.313], [6.758, 6.759, 22.414], [9.58, 5.536, 19.969], [7.868, 1.3, 22.883], [10.13, 10.314, 19.52], [4.152, 5.368, 23.506], [7.38, 10.429, 16.816], [8.566, 3.742, 19.603], [0.207, 3.65, 16.226], [2.873, 3.326, 20.41], [3.309, 3.445, 23.675], [5.069, 10.444, 20.328], [2.195, 10.638, 20.306], [8.957, 6.961, 18.492], [5.381, 7.197, 23.788], [2.562, 1.576, 22.083], [1.516, 6.895, 22.243], [9.464, 5.059, 15.465], [3.416, 5.124, 14.476], [5.841, 4.724, 24.292], [5.38, 8.379, 21.654], [4.153, 1.714, 16.369], [5.544, 3.053, 16.667], [2.113, 6.855, 18.61], [6.67, 3.238, 23.373], [4.948, 8.699, 14.866], [0.876, 5.8, 14.66], [5.887, 3.622, 12.987], [2.784, 3.285, 16.385], [0.435, 5.234, 18.446], [8.648, 8.834, 20.04], [5.772, 5.306, 18.394], [6.964, 6.787, 17.222], [1.67, 3.436, 14.316], [0.434, 2.111, 18.754], [3.666, 1.445, 11.719], [0.711, 8.164, 17.66], [4.258, 4.924, 16.688], [7.972, 4.727, 16.86], [5.363, 10.592, 16.248], [1.414, 10.355, 18.236], [1.557, 8.972, 13.192], [5.761, 5.627, 13.646], [1.655, 8.012, 11.415], [0.878, 0.344, 16.001]]}, "run_times": ["melt and quench of 2 cells with the learned potential PET-MAD, 64 runs (164 atoms): 2,551 to 5,134 s each on 4 vCPUs (AMD EPYC, Intel Xeon).", "r²SCAN relaxation, 128 runs (164 atoms): 140 to 786 s each on 16 vCPUs (AMD EPYC, Intel Xeon).", "HSE06 single point, 4 runs (164 atoms): 558 to 772 s each on 16 vCPUs (AMD EPYC)."]}